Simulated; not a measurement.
{"formula": "CsRbZnF5", "space_group": "Pmmm", "property": "relaxed structure and formation energy", "method": {"name": "r²SCAN", "program": "dft", "known_error": "On oxides and halides in our tests, it missed measured formation enthalpies by 0.07 eV per atom and volumes by 1% on average. Its competing phases and elements may have used any of our builds. Put on one zero, their energies agreed within 0.13 meV per atom in nine of ten, but about one magnetic run in fifty ended in another state."}, "notes": ["A learned potential took the relaxation's first steps, and DFT finished it. No distortion of lower symmetry was looked for, except any that an order of spins or orbitals brings, so the crystal may be unstable against one.", "The hull is built from a list of measured and predicted phases of these elements, in the same method. Most of those were relaxed by a learned potential and then loosely by DFT, which in a few left the potential's cell as it was.", "A label such as F1 counts that element's sites, in the structure's order.", "The formation energy is relative to bcc Cs, bcc Rb, hcp Zn and F₂ molecules.", "Our list of phases has no other structure of this formula, so none was compared.", "Its gap is called direct or indirect in the zone of the magnetic cell, which is twice as large as the crystal's primitive cell and folds its bands.", "By the formula's charges, its anions' p bands have holes, which r²SCAN tends to spread too far. A real crystal would probably trap those, on single anions or between two, and so have a wider gap.", "r²SCAN can choose the wrong magnetic order, or give one to a crystal that really has none."], "values": {"formation_energy_eV_per_atom": -2.549, "energy_above_hull_meV_per_atom": 0, "cohesive_energy_eV_per_atom": 3.46, "band_gap_eV": 0.28, "gap_is_direct": true, "least_direct_gap_eV": 0.28, "density_g_per_cm3": 3.98, "volume_Å3_per_atom": 19.74, "magnetic_order": "antiferromagnetic", "kind_of_order_is_decided_in_this_method": true, "net_moment_μB_per_formula_unit": 0.0, "dimensions_of_bonding": 3, "is_polar": false, "nearest_neighbours_Å": {"Zn–F": 1.88, "Rb–F": 2.95, "Cs–F": 3.1}, "neighbours": {"Cs": "10 F (8 at 3.10 and 2 at 3.20 Å)", "Rb": "10 F (8 at 2.95 and 2 at 2.97 Å)", "Zn": "6 F (4 at 1.88 and 2 at 2.07 Å) [ZnF₆ octahedron, uneven bonds]", "F1": "2 Zn at 2.07 Å (180° apart), 2 Rb at 2.97 Å and 2 Cs at 3.20 Å", "F2": "1 Zn at 1.88 Å, 2 Rb at 2.95 Å and 2 Cs at 3.10 Å"}, "shortest_distances_of_other_pairs_Å": {"Rb–Zn": 3.62, "Cs–Zn": 3.82}, "lowest_mixture_of_other_formulas": [{"formula": "Cs2ZnF5", "space_group": "P4/mmm", "share_of_atoms": 0.5, "formation_energy_eV_per_atom": -2.551, "structure_is_from": "Alexandria"}, {"formula": "Rb2ZnF5", "space_group": "P4/mmm", "share_of_atoms": 0.5, "formation_energy_eV_per_atom": -2.545, "structure_is_from": "Alexandria"}], "energy_above_that_mixture_meV_per_atom": -1}, "structure": {"cell": {"a": 4.145, "b": 5.946, "c": 6.409}, "sites": [["Cs", "1a", 0, 0, 0], ["Rb", "1g", 0, 0.5, 0.5], ["Zn", "1d", 0.5, 0, 0.5], ["F", "1c", 0, 0, 0.5], ["F", "4v", 0.5, 0.2245, 0.2937]], "relaxed_in": "r²SCAN", "before_relaxation": {"source": "a guess, made by putting other elements into another crystal's structure, and relaxing or resizing it with learned potentials", "space_group": "Pmmm", "cell": {"a": 4.024, "b": 6.018, "c": 6.442}, "sites": [["Cs", "1a", 0, 0, 0], ["Rb", "1g", 0, 0.5, 0.5], ["Zn", "1d", 0.5, 0, 0.5], ["F", "1c", 0, 0, 0.5], ["F", "4v", 0.5, 0.2234, 0.2939]]}}, "notes_on_the_results": {"notes": ["Through its 6 F, Zn shares corners with 2 Zn (Zn–F–Zn 180°). That count leaves out Cs and Rb.", "The relaxed crystal is itself among the listed phases, one built by analogy with a form of CsRbMnF₅."]}, "run_times": {"relaxation_and_ground_state": ["The learned potential PET-MAD, first guess at the structure, which DFT may not use (8 atoms): 12 s on 4 vCPUs (Intel Xeon).", "r²SCAN single point, 10 runs: from 11 s (8 atoms, 60 k-points, spin-polarised) to 24 s (16 atoms, 90 k-points, spin-polarised, light settings) on 4 vCPUs (Intel Xeon), summing to 3.0 min.", "r²SCAN single point, 8 runs (spin-polarised): from 9 s (16 atoms, 105 k-points, light settings) to 20 s (8 atoms, 540 k-points) on 16 vCPUs (Intel Xeon), summing to 95 s.", "r²SCAN relaxation, 2 runs (spin-polarised, 5 steps): 16 s (8 atoms, 240 k-points) and 48 s (16 atoms, 288 k-points) on 16 vCPUs (Intel Xeon).", "r²SCAN single point with band energies, 2 runs (16 atoms, 288 k-points, spin-polarised): 9 s (bands at 4 k-points) and 14 s (bands at 71 k-points) on 16 vCPUs (AMD EPYC).", "Together these used 61 vCPU-minutes."]}}